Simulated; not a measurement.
{"material": "amorphous Ca₀.₈Hf₀.₂O₁.₂ on SiGe₃", "family": "amorphous insulators on silicon, germanium and other cubic channels", "design": {"channel": "SiGe3", "host": "Ca", "guest": "Hf", "share": 0.2, "nitrogen": 0}, "what": "one periodic stack of amorphous Ca₀.₈Hf₀.₂O₁.₂ and SiGe₃(001), with two interfaces", "formula": "Ca48Hf12Ge64O88Si24", "method": "A stack is periodic, with two abrupt interfaces on SiGe₃(001), and has no native oxide, interlayer, hydrogen or fixed charge. The insulator has just enough extra anions to take the electrons of the faces' cut bonds. The channel is an unstrained, ordered cell of eight atoms, and not a random alloy. The insulator was melted and quenched between the faces by the learned potential PET-MAD, with every mass set to 25 u, under restraints that keep the channel whole, its back bonds free of anions, the anions apart and the film unpolarised. Then r²SCAN relaxed it for up to about eight steps at one k-point, with the channel's inner planes held, and lined up the two sides by the potentials at their atoms. The insulator's edges are medians over 6 cells of the glass alone, which PET-MAD quenched and r²SCAN relaxed. They are from PBE0 with 1/ε∞ of exact exchange, in one snapshot of PET-MAD's zero-point and 300 K vibrations. The channel's edges are HSE06's at r²SCAN's lattice, with the valence edge raised as spin–orbit coupling raises r²SCAN's. The code is our DFT code, but for the channel's lattice and spin–orbit shift and the glass's ε∞, which are VASP's.", "check_against_measurements": {"summary": "This method failed its check, against internal photoemission from one group on 12 channels and photoemission from seven groups on silicon. Between channels, a change in the insulator's conduction edge over the channel's valence edge was 0.68 eV off (root mean square), where 0.5 was allowed and predicting no change gives 0.70. A change of insulator was 0.69 eV off for electrons, against 0.64, and 0.87 for holes, against 0.92. Without silica, both were about twice as far off as predicting no change. Against internal photoemission, the conduction edges of insulators other than silica lay 0.5 eV too low on silicon, on average, and 0.5 eV too high on germanium. Barriers for holes were 0.7 eV too high on average, and Al₂O₃'s and HfO₂'s on silicon 0.9 to 2.3 eV too high. Nine of the alloy channels weren't compared, SiGe among them. The channel's gap, which the barrier for electrons subtracts, is unchecked, as are the density, the permittivity and the bonds.", "properties": {}}, "caveats": ["The potential feels no long-range field, and it sets where the ions near the interface end up, and so the interface's dipole. Melting eight pairs again in r²SCAN moved their mean barriers by up to 0.7 eV, and the standard errors leave that out.", "A stack has a gap if r²SCAN gives it over 0.3 eV at its one k-point. The others are averaged in, and the mean is unsound if they are the majority.", "By our own rule, a cell is partly crystallised if its cations' strongest Bragg peak is over half a perfect crystal's. Glassy ones have 0.15 to 0.4 of it, and some lie between.", "The hybrid's gaps of these glasses can miss those of real films by about 2 eV either way. Silica's is 9.9 eV against a measured 8.9 (Afanas'ev and Stesmans, 2000)."], "this_stack": {"electron_barrier_ev": 1.359, "hole_barrier_ev": 3.049, "r2scan_gap_at_one_k_point_ev": 0.474}, "mean_of_all_stacks": {"electron_barrier_ev": 2.04, "hole_barrier_ev": 2.367, "percent_with_a_gap": 100.0}, "partly_crystallised": false, "strongest_bragg_peak_of_the_cations": 0.203, "mean_atom_of_the_channel_faces": {"bonds_to_insulator_anions": 2.062, "bonds_to_insulator_cations": 0.0, "bonds_along_the_face": 0.0, "share_with_under_four_bonds": 0.0}, "largest_force_left_ev_angstrom": 0.636, "quench_ps": 14.1, "structure_from_learned_potential": {"lattice_angstrom": [[11.229, 0.0, 0.0], [0.0, 11.229, 0.0], [0.0, 0.0, 34.861]], "sites_fractional": [["Ge", 0.9913, 0.968, 0.4102], ["Ge", 0.2746, 0.2798, 0.3972], ["Ge", 0.0291, 0.5238, 0.4058], ["Ge", 0.2371, 0.7461, 0.399], ["Ge", 0.5165, 0.0335, 0.3992], ["Ge", 0.7576, 0.2324, 0.3961], ["Ge", 0.5106, 0.4624, 0.4054], ["Ge", 0.754, 0.7766, 0.4069], ["Ge", 0.3721, 0.1303, 0.3584], ["Ge", 0.3879, 0.6189, 0.3668], ["Ge", 0.894, 0.1093, 0.3622], ["Ge", 0.8699, 0.6268, 0.3678], ["Si", 0.1331, 0.3922, 0.3606], ["Si", 0.1183, 0.8738, 0.361], ["Si", 0.6379, 0.3711, 0.3589], ["Si", 0.6283, 0.8842, 0.362], ["Si", 0.2457, 0.9977, 0.3228], ["Si", 0.2587, 0.508, 0.3226], ["Si", 0.7541, 0.0012, 0.3223], ["Si", 0.754, 0.504, 0.3233], ["Ge", 0.0074, 0.2545, 0.3238], ["Ge", 0.9942, 0.7479, 0.3231], ["Ge", 0.505, 0.2526, 0.3205], ["Ge", 0.503, 0.7521, 0.3244], ["Ge", 0.1264, 0.1236, 0.2818], ["Ge", 0.3736, 0.3764, 0.2818], ["Ge", 0.1264, 0.6236, 0.2818], ["Ge", 0.3736, 0.8764, 0.2818], ["Ge", 0.6264, 0.1236, 0.2818], ["Ge", 0.8736, 0.3764, 0.2818], ["Ge", 0.6264, 0.6236, 0.2818], ["Ge", 0.8736, 0.8764, 0.2818], ["Ge", 0.0014, 0.9986, 0.2407], ["Ge", 0.2486, 0.2514, 0.2407], ["Ge", 0.0014, 0.4986, 0.2407], ["Ge", 0.2486, 0.7514, 0.2407], ["Ge", 0.5014, 0.9986, 0.2407], ["Ge", 0.7486, 0.2514, 0.2407], ["Ge", 0.5014, 0.4986, 0.2407], ["Ge", 0.7486, 0.7514, 0.2407], ["Ge", 0.3736, 0.1236, 0.2004], ["Ge", 0.3736, 0.6236, 0.2004], ["Ge", 0.8736, 0.1236, 0.2004], ["Ge", 0.8736, 0.6236, 0.2004], ["Si", 0.1264, 0.3764, 0.2004], ["Si", 0.1264, 0.8764, 0.2004], ["Si", 0.6264, 0.3764, 0.2004], ["Si", 0.6264, 0.8764, 0.2004], ["Si", 0.2486, 0.9986, 0.1611], ["Si", 0.2486, 0.4986, 0.1611], ["Si", 0.7486, 0.9986, 0.1611], ["Si", 0.7486, 0.4986, 0.1611], ["Ge", 0.0014, 0.2514, 0.1611], ["Ge", 0.0014, 0.7514, 0.1611], ["Ge", 0.5014, 0.2514, 0.1611], ["Ge", 0.5014, 0.7514, 0.1611], ["Ge", 0.1264, 0.1236, 0.1208], ["Ge", 0.3736, 0.3764, 0.1208], ["Ge", 0.1264, 0.6236, 0.1208], ["Ge", 0.3736, 0.8764, 0.1208], ["Ge", 0.6264, 0.1236, 0.1208], ["Ge", 0.8736, 0.3764, 0.1208], ["Ge", 0.6264, 0.6236, 0.1208], ["Ge", 0.8736, 0.8764, 0.1208], ["Ge", 0.0046, 0.9949, 0.0782], ["Ge", 0.2511, 0.2502, 0.0761], ["Ge", 0.0022, 0.4963, 0.0787], ["Ge", 0.2511, 0.7446, 0.0802], ["Ge", 0.5, 0.002, 0.0782], ["Ge", 0.7451, 0.2571, 0.0805], ["Ge", 0.5098, 0.4917, 0.0772], ["Ge", 0.7523, 0.7484, 0.0769], ["Ge", 0.3732, 0.1189, 0.0335], ["Ge", 0.3821, 0.6221, 0.0386], ["Ge", 0.8697, 0.1296, 0.0435], ["Ge", 0.8746, 0.6103, 0.0351], ["Si", 0.1232, 0.3761, 0.0363], ["Si", 0.1359, 0.865, 0.0391], ["Si", 0.6369, 0.3733, 0.0333], ["Si", 0.6336, 0.8864, 0.0384], ["Si", 0.2693, 0.9628, 0.9974], ["Si", 0.203, 0.487, 0.985], ["Si", 0.7409, 0.0324, 0.0016], ["Si", 0.7831, 0.467, 0.9904], ["Ge", 0.9802, 0.2567, 0.0003], ["Ge", 0.0298, 0.7201, 0.9991], ["Ge", 0.5251, 0.2286, 0.9935], ["Ge", 0.488, 0.7754, 0.0024], ["Hf", 0.8357, 0.1657, 0.5434], ["O", 0.7083, 0.8716, 0.9103], ["O", 0.5075, 0.0626, 0.6136], ["Hf", 0.0051, 0.5196, 0.8179], ["O", 0.4231, 0.8169, 0.8677], ["O", 0.7488, 0.5712, 0.5222], ["O", 0.611, 0.6372, 0.65], ["Ca", 0.4253, 0.6336, 0.6267], ["O", 0.482, 0.0171, 0.4492], ["O", 0.3318, 0.0182, 0.7109], ["Ca", 0.6876, 0.9823, 0.5993], ["O", 0.2913, 0.9125, 0.5232], ["O", 0.187, 0.0056, 0.9616], ["O", 0.0312, 0.6805, 0.8399], ["Ca", 0.8288, 0.8055, 0.8657], ["Ca", 0.8954, 0.2061, 0.6369], ["Ca", 0.9759, 0.0858, 0.7656], ["O", 0.2482, 0.2866, 0.6868], ["Ca", 0.8642, 0.4663, 0.7353], ["Hf", 0.6976, 0.7069, 0.6965], ["Hf", 0.9031, 0.7867, 0.6133], ["O", 0.0029, 0.347, 0.6035], ["O", 0.475, 0.2943, 0.9501], ["O", 0.4814, 0.4023, 0.6196], ["Ca", 0.5118, 0.5048, 0.9512], ["Ca", 0.8107, 0.2748, 0.8145], ["O", 0.7541, 0.1705, 0.5931], ["Ca", 0.0606, 0.6804, 0.7012], ["Ca", 0.7839, 0.4133, 0.479], ["Ca", 0.3367, 0.4594, 0.8233], ["O", 0.6598, 0.2413, 0.7739], ["Hf", 0.0068, 0.9768, 0.9427], ["O", 0.859, 0.7151, 0.6701], ["O", 0.9208, 0.9295, 0.8229], ["O", 0.0604, 0.8705, 0.7378], ["O", 0.1477, 0.4149, 0.8025], ["O", 0.6783, 0.6676, 0.8521], ["O", 0.8143, 0.2483, 0.443], ["Ca", 0.1057, 0.3536, 0.7386], ["Ca", 0.4963, 0.0101, 0.6776], ["O", 0.9373, 0.3, 0.5215], ["O", 0.8705, 0.872, 0.4254], ["Ca", 0.4112, 0.0175, 0.8426], ["O", 0.5714, 0.1852, 0.7013], ["O", 0.161, 0.1472, 0.5152], ["O", 0.369, 0.6556, 0.4859], ["O", 0.8654, 0.9531, 0.6323], ["Hf", 0.0426, 0.021, 0.8546], ["O", 0.0344, 0.478, 0.69], ["O", 0.0344, 0.8464, 0.575], ["Ca", 0.6218, 0.4341, 0.6657], ["O", 0.1562, 0.4131, 0.5283], ["O", 0.7822, 0.0172, 0.5174], ["Hf", 0.7377, 0.21, 0.7243], ["Hf", 0.1103, 0.264, 0.5559], ["O", 0.5348, 0.492, 0.8876], ["Ca", 0.3893, 0.234, 0.6357], ["O", 0.6421, 0.1156, 0.9778], ["O", 0.1644, 0.1524, 0.753], ["Hf", 0.495, 0.6497, 0.8601], ["O", 0.9856, 0.1704, 0.8258], ["O", 0.544, 0.7161, 0.9586], ["O", 0.4766, 0.5964, 0.8079], ["Ca", 0.9524, 0.7782, 0.7817], ["O", 0.5993, 0.473, 0.4465], ["O", 0.7564, 0.7577, 0.7539], ["O", 0.1456, 0.1626, 0.8831], ["O", 0.1989, 0.9723, 0.8268], ["O", 0.8302, 0.4781, 0.8076], ["Ca", 0.1892, 0.2208, 0.8205], ["O", 0.1375, 0.6368, 0.4231], ["Ca", 0.2596, 0.9484, 0.764], ["Ca", 0.5091, 0.8951, 0.9197], ["Ca", 0.0714, 0.9965, 0.6206], ["O", 0.8331, 0.9829, 0.9695], ["O", 0.7302, 0.5342, 0.9528], ["Ca", 0.9187, 0.9306, 0.6942], ["O", 0.0259, 0.1773, 0.9583], ["O", 0.0802, 0.7975, 0.646], ["O", 0.0776, 0.8926, 0.8968], ["Ca", 0.0362, 0.2436, 0.4648], ["Ca", 0.7522, 0.7655, 0.9603], ["O", 0.6816, 0.5444, 0.721], ["Ca", 0.8939, 0.4922, 0.6442], ["Ca", 0.9599, 0.2609, 0.8967], ["O", 0.049, 0.0144, 0.4546], ["O", 0.902, 0.2748, 0.7511], ["O", 0.2489, 0.0715, 0.6375], ["O", 0.8801, 0.3657, 0.9766], ["Ca", 0.5614, 0.5903, 0.4971], ["O", 0.9803, 0.4517, 0.8738], ["O", 0.2931, 0.853, 0.4305], ["O", 0.9805, 0.6219, 0.5998], ["O", 0.5394, 0.8006, 0.5188], ["Hf", 0.2, 0.1191, 0.6929], ["Ca", 0.9126, 0.4781, 0.5581], ["Ca", 0.6461, 0.928, 0.758], ["O", 0.4671, 0.9978, 0.7825], ["O", 0.208, 0.2055, 0.4347], ["Ca", 0.6719, 0.5995, 0.7878], ["Ca", 0.1833, 0.5634, 0.4864], ["Ca", 0.6544, 0.1221, 0.4757], ["O", 0.7428, 0.2786, 0.8787], ["O", 0.7977, 0.0447, 0.7309], ["Ca", 0.4693, 0.1873, 0.7641], ["O", 0.7598, 0.7932, 0.5799], ["O", 0.3904, 0.2591, 0.8254], ["Ca", 0.23, 0.2033, 0.9381], ["Ca", 0.625, 0.3178, 0.5804], ["O", 0.9187, 0.0555, 0.8996], ["O", 0.1223, 0.6069, 0.973], ["O", 0.3402, 0.5335, 0.9944], ["O", 0.237, 0.5685, 0.6219], ["Ca", 0.2685, 0.036, 0.4661], ["Ca", 0.155, 0.4001, 0.6428], ["Hf", 0.367, 0.7504, 0.536], ["O", 0.6341, 0.1375, 0.41], ["O", 0.0269, 0.0973, 0.6775], ["O", 0.0037, 0.5891, 0.7622], ["O", 0.9673, 0.7965, 0.9588], ["Ca", 0.3451, 0.9972, 0.5851], ["O", 0.3817, 0.8834, 0.9799], ["O", 0.2042, 0.6589, 0.5441], ["O", 0.9945, 0.1123, 0.5705], ["O", 0.671, 0.75, 0.449], ["O", 0.6926, 0.2622, 0.5202], ["O", 0.6053, 0.8576, 0.6983], ["O", 0.2973, 0.5974, 0.8695], ["O", 0.5253, 0.0759, 0.8913], ["Ca", 0.7196, 0.0793, 0.9113], ["O", 0.9985, 0.456, 0.4502], ["Ca", 0.6619, 0.617, 0.5825], ["Ca", 0.7411, 0.8072, 0.5127], ["Ca", 0.0745, 0.9685, 0.5241], ["Hf", 0.1546, 0.7095, 0.598], ["Ca", 0.1295, 0.5475, 0.9039], ["Ca", 0.7519, 0.4844, 0.8817], ["Ca", 0.215, 0.7844, 0.8597], ["Ca", 0.3132, 0.4645, 0.5679], ["O", 0.7514, 0.4526, 0.6021], ["O", 0.3866, 0.3713, 0.4196], ["O", 0.2023, 0.4078, 0.9463], ["O", 0.7902, 0.3268, 0.681], ["O", 0.322, 0.795, 0.5961], ["O", 0.465, 0.6045, 0.562], ["Ca", 0.5294, 0.2742, 0.8808], ["O", 0.252, 0.2851, 0.5905], ["Ca", 0.4732, 0.8147, 0.4563]]}, "structure_after_r2scan": {"lattice_angstrom": [[11.229, 0.0, 0.0], [0.0, 11.229, 0.0], [0.0, 0.0, 34.861]], "sites_fractional": [["Ge", 0.9874, 0.9675, 0.4107], ["Ge", 0.2724, 0.2802, 0.401], ["Ge", 0.0266, 0.5244, 0.4058], ["Ge", 0.2342, 0.7416, 0.4009], ["Ge", 0.5137, 0.034, 0.3988], ["Ge", 0.7527, 0.2324, 0.3933], ["Ge", 0.5075, 0.4608, 0.4034], ["Ge", 0.7495, 0.7809, 0.4077], ["Ge", 0.3653, 0.1306, 0.36], ["Ge", 0.3874, 0.6203, 0.3684], ["Ge", 0.8923, 0.1094, 0.3621], ["Ge", 0.8651, 0.6272, 0.3694], ["Si", 0.134, 0.3912, 0.362], ["Si", 0.1176, 0.8687, 0.3625], ["Si", 0.6336, 0.3714, 0.3573], ["Si", 0.626, 0.8857, 0.3623], ["Si", 0.2426, 0.9962, 0.3231], ["Si", 0.2597, 0.5081, 0.323], ["Si", 0.7536, 0.0004, 0.3219], ["Si", 0.7528, 0.5039, 0.3227], ["Ge", 0.0091, 0.2548, 0.3236], ["Ge", 0.9916, 0.7471, 0.3234], ["Ge", 0.5014, 0.2493, 0.3203], ["Ge", 0.5026, 0.7513, 0.3244], ["Ge", 0.1264, 0.1236, 0.2818], ["Ge", 0.3736, 0.3764, 0.2818], ["Ge", 0.1264, 0.6236, 0.2818], ["Ge", 0.3736, 0.8764, 0.2818], ["Ge", 0.6264, 0.1236, 0.2818], ["Ge", 0.8736, 0.3764, 0.2818], ["Ge", 0.6264, 0.6236, 0.2818], ["Ge", 0.8736, 0.8764, 0.2818], ["Ge", 0.0014, 0.9986, 0.2407], ["Ge", 0.2486, 0.2514, 0.2407], ["Ge", 0.0014, 0.4986, 0.2407], ["Ge", 0.2486, 0.7514, 0.2407], ["Ge", 0.5014, 0.9986, 0.2407], ["Ge", 0.7486, 0.2514, 0.2407], ["Ge", 0.5014, 0.4986, 0.2407], ["Ge", 0.7486, 0.7514, 0.2407], ["Ge", 0.3736, 0.1236, 0.2004], ["Ge", 0.3736, 0.6236, 0.2004], ["Ge", 0.8736, 0.1236, 0.2004], ["Ge", 0.8736, 0.6236, 0.2004], ["Si", 0.1264, 0.3764, 0.2004], ["Si", 0.1264, 0.8764, 0.2004], ["Si", 0.6264, 0.3764, 0.2004], ["Si", 0.6264, 0.8764, 0.2004], ["Si", 0.2486, 0.9986, 0.1611], ["Si", 0.2486, 0.4986, 0.1611], ["Si", 0.7486, 0.9986, 0.1611], ["Si", 0.7486, 0.4986, 0.1611], ["Ge", 0.0014, 0.2514, 0.1611], ["Ge", 0.0014, 0.7514, 0.1611], ["Ge", 0.5014, 0.2514, 0.1611], ["Ge", 0.5014, 0.7514, 0.1611], ["Ge", 0.1264, 0.1236, 0.1208], ["Ge", 0.3736, 0.3764, 0.1208], ["Ge", 0.1264, 0.6236, 0.1208], ["Ge", 0.3736, 0.8764, 0.1208], ["Ge", 0.6264, 0.1236, 0.1208], ["Ge", 0.8736, 0.3764, 0.1208], ["Ge", 0.6264, 0.6236, 0.1208], ["Ge", 0.8736, 0.8764, 0.1208], ["Ge", 0.0026, 0.9951, 0.0793], ["Ge", 0.2491, 0.2524, 0.0771], ["Ge", 0.0024, 0.4952, 0.0794], ["Ge", 0.2557, 0.7487, 0.0837], ["Ge", 0.4957, 0.0046, 0.0796], ["Ge", 0.7454, 0.2563, 0.0815], ["Ge", 0.5034, 0.5012, 0.0776], ["Ge", 0.7482, 0.7502, 0.0779], ["Ge", 0.3666, 0.1195, 0.0343], ["Ge", 0.3486, 0.6047, 0.0395], ["Ge", 0.8671, 0.1261, 0.0445], ["Ge", 0.8753, 0.6144, 0.0374], ["Si", 0.1267, 0.3807, 0.0363], ["Si", 0.1337, 0.8628, 0.0433], ["Si", 0.6309, 0.3757, 0.0373], ["Si", 0.6191, 0.8797, 0.0396], ["Si", 0.2565, 0.9638, 0.9997], ["Si", 0.1972, 0.4829, 0.9813], ["Si", 0.7317, 0.0264, 0.005], ["Si", 0.7768, 0.4716, 0.9952], ["Ge", 0.9738, 0.2573, 0.0015], ["Ge", 0.0287, 0.7212, 0.0007], ["Ge", 0.5217, 0.2332, 0.9962], ["Ge", 0.4666, 0.7621, 0.0057], ["Hf", 0.8307, 0.1605, 0.5421], ["O", 0.676, 0.8777, 0.9119], ["O", 0.485, 0.0551, 0.6076], ["Hf", 0.9805, 0.5112, 0.8159], ["O", 0.3995, 0.8095, 0.8686], ["O", 0.7466, 0.5676, 0.519], ["O", 0.5962, 0.6287, 0.6447], ["Ca", 0.4059, 0.6718, 0.631], ["O", 0.4823, 0.0191, 0.4491], ["O", 0.3149, 0.0203, 0.7185], ["Ca", 0.668, 0.9761, 0.6004], ["O", 0.3198, 0.8959, 0.5155], ["O", 0.171, 0.0073, 0.9645], ["O", 0.0305, 0.6663, 0.8364], ["Ca", 0.7383, 0.8396, 0.8558], ["Ca", 0.8829, 0.1868, 0.6343], ["Ca", 0.9436, 0.0772, 0.768], ["O", 0.2296, 0.2828, 0.6899], ["Ca", 0.8326, 0.4532, 0.733], ["Hf", 0.6718, 0.6992, 0.693], ["Hf", 0.8895, 0.7848, 0.6128], ["O", 0.9872, 0.3432, 0.603], ["O", 0.488, 0.2947, 0.9512], ["O", 0.4711, 0.3735, 0.6139], ["Ca", 0.5121, 0.5059, 0.9518], ["Ca", 0.7767, 0.271, 0.812], ["O", 0.7387, 0.1595, 0.5902], ["Ca", 0.0312, 0.6691, 0.6999], ["Ca", 0.7793, 0.4112, 0.4747], ["Ca", 0.3085, 0.4467, 0.8201], ["O", 0.6309, 0.2518, 0.7674], ["Hf", 0.99, 0.9745, 0.9438], ["O", 0.8375, 0.7149, 0.669], ["O", 0.8945, 0.9218, 0.8224], ["O", 0.0376, 0.8567, 0.739], ["O", 0.1185, 0.4025, 0.8009], ["O", 0.6446, 0.669, 0.8476], ["O", 0.8137, 0.245, 0.4403], ["Ca", 0.0741, 0.34, 0.7382], ["Ca", 0.4394, 0.9846, 0.6699], ["O", 0.943, 0.2884, 0.5202], ["O", 0.8656, 0.8751, 0.4281], ["Ca", 0.3898, 0.0161, 0.8434], ["O", 0.5562, 0.1217, 0.7036], ["O", 0.1834, 0.1093, 0.5324], ["O", 0.3703, 0.6389, 0.4874], ["O", 0.8525, 0.9517, 0.6317], ["Hf", 0.012, 0.0127, 0.8558], ["O", 0.0052, 0.4668, 0.6896], ["O", 0.0214, 0.8403, 0.5733], ["Ca", 0.6063, 0.4324, 0.6564], ["O", 0.1731, 0.3895, 0.528], ["O", 0.7987, 0.0101, 0.5145], ["Hf", 0.7126, 0.1954, 0.7211], ["Hf", 0.1059, 0.2551, 0.558], ["O", 0.5204, 0.4925, 0.888], ["Ca", 0.3756, 0.2187, 0.6345], ["O", 0.6361, 0.1167, 0.9828], ["O", 0.1313, 0.1401, 0.7538], ["Hf", 0.4626, 0.6393, 0.8584], ["O", 0.9524, 0.1643, 0.8275], ["O", 0.5328, 0.7172, 0.9615], ["O", 0.4487, 0.5808, 0.8061], ["Ca", 0.922, 0.7682, 0.7815], ["O", 0.607, 0.4694, 0.4424], ["O", 0.7207, 0.7575, 0.7496], ["O", 0.1166, 0.1568, 0.8828], ["O", 0.171, 0.9696, 0.8268], ["O", 0.7988, 0.4749, 0.8082], ["Ca", 0.1616, 0.2076, 0.8203], ["O", 0.1354, 0.6321, 0.4254], ["Ca", 0.2136, 0.9372, 0.7644], ["Ca", 0.4796, 0.8889, 0.9223], ["Ca", 0.0735, 0.9855, 0.6205], ["O", 0.8157, 0.9744, 0.9711], ["O", 0.726, 0.5418, 0.9579], ["Ca", 0.9067, 0.9248, 0.6932], ["O", 0.0026, 0.174, 0.9582], ["O", 0.0615, 0.7918, 0.6457], ["O", 0.0668, 0.8947, 0.8986], ["Ca", 0.0199, 0.2477, 0.4593], ["Ca", 0.7393, 0.7658, 0.959], ["O", 0.6562, 0.538, 0.7167], ["Ca", 0.8768, 0.4777, 0.6402], ["Ca", 0.9335, 0.2565, 0.8938], ["O", 0.0437, 0.0215, 0.4552], ["O", 0.8759, 0.2648, 0.7506], ["O", 0.2497, 0.0546, 0.6431], ["O", 0.8707, 0.3687, 0.9809], ["Ca", 0.5692, 0.5968, 0.4881], ["O", 0.9527, 0.4497, 0.8725], ["O", 0.284, 0.851, 0.4327], ["O", 0.9644, 0.6157, 0.5989], ["O", 0.5437, 0.7768, 0.5224], ["Hf", 0.1842, 0.1154, 0.6951], ["Ca", 0.8959, 0.4727, 0.5562], ["Ca", 0.6059, 0.9297, 0.7457], ["O", 0.4666, 0.9906, 0.7873], ["O", 0.2084, 0.2142, 0.4412], ["Ca", 0.6392, 0.5957, 0.7839], ["Ca", 0.1908, 0.5415, 0.4863], ["Ca", 0.6657, 0.113, 0.4715], ["O", 0.7185, 0.2772, 0.8775], ["O", 0.7823, 0.0334, 0.7306], ["Ca", 0.4446, 0.1659, 0.7611], ["O", 0.7468, 0.7918, 0.5795], ["O", 0.362, 0.2477, 0.8261], ["Ca", 0.1982, 0.2001, 0.937], ["Ca", 0.612, 0.304, 0.575], ["O", 0.8926, 0.0477, 0.9008], ["O", 0.1152, 0.6066, 0.9738], ["O", 0.3374, 0.5158, 0.9824], ["O", 0.2276, 0.5731, 0.6255], ["Ca", 0.2631, 0.0317, 0.4673], ["Ca", 0.1398, 0.3994, 0.6447], ["Hf", 0.363, 0.7335, 0.5369], ["O", 0.6277, 0.1425, 0.4086], ["O", 0.0169, 0.0892, 0.6758], ["O", 0.9681, 0.5799, 0.7609], ["O", 0.96, 0.7977, 0.9618], ["Ca", 0.3252, 0.004, 0.5721], ["O", 0.366, 0.8809, 0.9828], ["O", 0.1951, 0.6451, 0.5438], ["O", 0.981, 0.109, 0.5728], ["O", 0.6627, 0.7537, 0.4495], ["O", 0.6939, 0.2548, 0.5164], ["O", 0.5508, 0.8304, 0.6903], ["O", 0.278, 0.5869, 0.8675], ["O", 0.5004, 0.0737, 0.8937], ["Ca", 0.6934, 0.0831, 0.9161], ["O", 0.9908, 0.4534, 0.4497], ["Ca", 0.6433, 0.6172, 0.5787], ["Ca", 0.7408, 0.8006, 0.5128], ["Ca", 0.0397, 0.9682, 0.5232], ["Hf", 0.1382, 0.7015, 0.5959], ["Ca", 0.1041, 0.5437, 0.9018], ["Ca", 0.733, 0.486, 0.876], ["Ca", 0.1918, 0.7812, 0.8595], ["Ca", 0.3144, 0.4549, 0.5741], ["O", 0.7319, 0.4461, 0.5981], ["O", 0.387, 0.3722, 0.4218], ["O", 0.1671, 0.4002, 0.9442], ["O", 0.7606, 0.3092, 0.6778], ["O", 0.2945, 0.8047, 0.5937], ["O", 0.4454, 0.6086, 0.5713], ["Ca", 0.5078, 0.274, 0.8824], ["O", 0.2292, 0.2841, 0.598], ["Ca", 0.4578, 0.8253, 0.4626]]}, "definitions": "The barrier for holes is the channel's valence edge less the insulator's, and that for electrons is the insulator's conduction edge less the channel's. By our own rule, the glass's valence edge passes over one filled level for every 20 anions, which in oxides usually puts it 0.2 to 0.7 eV under the highest, and with nitrogen can put it further. Its conduction edge passes over up to as many empty levels that are spread over fewer than ten atoms.", "run_times": ["r²SCAN and HSE06 on the channel's crystal in our DFT code (8 atoms): 227 s on 16 vCPUs (AMD EPYC).", "melt, quench and vibrations of the glass with PET-MAD, 6 runs (110 atoms): 959 to 2,317 s each on 4 vCPUs (AMD EPYC, Intel Xeon).", "r²SCAN relaxation of the glass in our DFT code, 6 runs (110 atoms): 158 to 1,323 s each on 16 vCPUs (AMD EPYC, Intel Xeon).", "levels of the glass in our DFT code, once with HSE06 and twice with dielectric-dependent PBE0, 6 runs (110 atoms): 441 to 880 s each on 16 vCPUs (AMD EPYC, Intel Xeon).", "melt and quench of the insulator on the channel with PET-MAD, 10 runs (236 atoms): 836 to 1,448 s each on 16 vCPUs (AMD EPYC, Intel Xeon).", "r²SCAN relaxation of the stack in our DFT code, 10 runs (236 atoms): 307 to 1,165 s each on 16 vCPUs (AMD EPYC, Intel Xeon)."]}